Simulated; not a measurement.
{"formula": "NaOsO3", "space_group": "Pnma", "property": "the elastic constants, and the bulk, shear and Young's moduli", "method": {"name": "small strains, starting from the crystal as relaxed in revPBE+D3", "program": "our DFT code", "run_in": "revPBE+D3", "as_run": ["Our DFT code strained the relaxed crystal, in revPBE+D3."], "in_general": "The cell is strained slightly along each independent direction, its atoms are relaxed, and the elastic constants are read from the stresses, in the ground state's own method and magnetic order. The moduli are Hill's means for a dense polycrystal at 0 K. They say how a perfect crystal gives at first, and nothing of when it yields or breaks. Our DFT code, VASP or ABINIT gives the forces and stresses, and our own scripts fit the constants to them. Outside our DFT code they also relax the atoms, and they correct VASP's stress for its cutoff."}, "notes": ["Our DFT code strained the relaxed crystal, in revPBE+D3."], "values": {"bulk_modulus_in_GPa": 155, "shear_modulus_in_GPa": 93, "Young's_modulus_in_GPa": 232}, "structure": {"cell": {"a": 5.39, "b": 7.586, "c": 5.335}, "sites": [["Na", "4c", 0.0375, 0.25, 0.4911], ["Os", "4a", 0, 0, 0], ["O", "4c", 0.4896, 0.25, 0.5829], ["O", "8d", 0.2083, 0.5417, 0.7069]], "relaxed_in": "revPBE+D3", "starting_structure": "a calculated one from the Materials Project"}, "notes_on_the_results": {"notes": ["Elastic constants in GPa (atoms relaxed under strains of about 1%, x along a and y in the plane of a and b): C₁₁ = 276, C₁₂ = 67.3, C₁₃ = 140, C₂₂ = 354, C₂₃ = 51.4, C₃₃ = 252, C₄₄ = 67.9, C₅₅ = 146, C₆₆ = 73.5.", "A polycrystal, by Hill's mean: bulk modulus 155 GPa, shear modulus 92.5 GPa, Young's modulus 232 GPa, Poisson's ratio 0.25."]}, "run_times": {"this_calculation": ["Our DFT code, revPBE+D3 relaxation in a fixed cell for the elastic constants, 7 runs (20 atoms, 1,296 k-points, spin-polarised): from 1.9 min (3 steps) to 11 min (5 steps) on 16 vCPUs (AMD EPYC), summing to 44 min.", "Our DFT code, revPBE+D3 single point for the elastic constants (20 atoms, 1,296 k-points, spin-polarised): 48 s on 16 vCPUs (AMD EPYC).", "Together these used 12 vCPU-hours."]}}